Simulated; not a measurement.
{"formula": "Zr4SiC2S", "space_group": "P-6m2", "property": "Bader charges", "method": {"name": "r²SCAN, with Bader's analysis of the density", "program": "our DFT code", "known_error": "In our tests on over 100 crystals, our DFT code's and VASP's mean charges of an element differed by 0.01 e in the median, and by about 0.3 e at most, in perchlorates, where our DFT code's match a calculation with all the electrons."}, "notes": ["Sites are numbered by element in the order of the structure's list, and are given only where an element's atoms differ by 0.05 e or more.", "A Bader charge is not an oxidation state: in a salt it's usually smaller, and in an alloy it also counts how the atoms share the space.", "Our own script averages the atoms' charges, and gives any maximum of the density on a bond between two like atoms of a non-metal or metalloid to those atoms.", "Electrons between the atoms, as in an electride, count as an atom's unless the density has a maximum there."], "values": {"mean_charges_e": {"Zr": 1.74, "Si": -1.21, "C": -2.18, "S": -1.4}, "charges_of_unlike_sites_e": {"Zr1": 1.81, "Zr2": 1.68}, "mean_basin_volumes_Å3": {"Zr": 13.0, "Si": 24.4, "C": 14.8, "S": 20.9}}, "structure": {"cell": {"a": 3.376, "c": 12.88}, "sites": [["Zr", "2g", 0, 0, 0.3579], ["Zr", "2h", "1/3", "2/3", 0.1625], ["Si", "1a", 0, 0, 0], ["C", "2i", "2/3", "1/3", 0.2609], ["S", "1d", "1/3", "2/3", 0.5]], "relaxed_in": "r²SCAN", "starting_structure": "a calculated one from the Open Quantum Materials Database"}, "ground_state": {"method": "r²SCAN", "program": "our DFT code", "energy_above_hull_meV_per_atom": 95, "magnetic_order": "none"}, "run_times": {"this_property": ["Our DFT code, r²SCAN single point with Bader charges (8 atoms, 900 k-points): 19 s on 4 vCPUs (AMD EPYC)."]}}